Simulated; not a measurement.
{"step": "O3* → O2* + O*", "covered_by": "hfac*, 3 in the cell, or 1.6 a nm²", "abbreviations": {"hfac": "hexafluoroacetylacetonate, C5HO2F6"}, "face": "Ir(211)", "about": "Part of a network of reactions for the thermal atomic layer deposition of Ir on itself. The slab was cut from the crystal at rev-vdW-DF2's lattice (a = 3.859 Å), and is 8.5 Å thick, with its lowest 50% of atoms held. It has (111) terraces three atoms wide, between (100) steps. In rev-vdW-DF2's tests of this slab with Cl, CO and an adatom, a finer k-mesh than the energies' moved an energy of adsorption by up to 0.008 eV (0.4%), a wider cell (where the site was the same) by 0.009 eV (0.5%), and more held layers by 0.02 eV (1.2%), where the percentages are of those energies' mean size.", "method": "Plane-wave PAW DFT in our DFT code. rev-vdW-DF2 made the structures and vibrations, from starts that learned potentials proposed, and r²SCAN+rVV10, optB88-vdW and RPBE are single points on those structures. optB88-vdW is close kin to rev-vdW-DF2, so their agreement shows little. RPBE has no dispersion, so it binds large fragments too weakly, to the slab and to each other. A star marks what is adsorbed. Energies are electronic, with no zero-point energy unless they say so. PET-MAD ran with D3 dispersion. The slab is Ir120, with its lowest 60 atoms held, in a cell of 1.82 nm² by 27.5 Å, with a dipole correction. Its k-mesh is 2×2 shifted for structures and 2×2 shifted for energies, which are extrapolated from a Gaussian smearing of 0.2 eV. Each energy had a search for lower electronic states. rev-vdW-DF2's also tested for a magnet, and the other methods have spin only where it found one. In a bond or a structure the slab's atoms are marked (s) and the layer's (l), and z is from the slab's highest atom under the layer alone. Atoms count as bonded within 1.22 times the sum of their covalent radii plus 0.1 Å, and hollows of different stacking aren't told apart. Wavenumbers are with the slab held still, so by the reduced mass the stretch of a bond to one of its atoms is too low, by up to about half where that atom is much the lighter. The layer is held still too, so the stretch of a heavy atom's bond to one of its light atoms can be several times too low. The layer's copies are spectators, and whatever the equation names is added to them. Every structure has that same count, which stay whole on the slab but are arranged anew, and its energy is taken against the layer alone, as its own search arranged it, which needn't be the lowest way. What is added can squeeze the spectators into the rest of a small cell, which can cost more than on a wide face at this coverage. Only a metal atom that is added, bare or in a complex, may bond to spectators, and not if one of its ligands is their like. Any other bond to one counts as another species, and so as another step. Whether such a layer would form, or last at a process's temperature, isn't tested here. Each reactant and product is at its lowest found, in a cell of its own with the whole layer. But O3* was sought by landing the free molecule, so a lower form may lie behind a barrier. A path may pass through such a form, and the values still count from the given one.", "the_layer_alone_in_rev-vdW-DF2": {"copies_by_their_bonds": {"C to 1 Ir (×2); O to 1 Ir (×2)": 2, "C to 1 Ir (×2); O to 1 Ir": 1}}, "search": "The learned potential PET-MAD began 18 scans and 40 guesses with the bonds half made, tried tops in 64 further arrangements of the spectators, and refined the lowest. DFT tried 3 of its lowest paths, and a lower one may exist. Moves between sites, of the spectators too, are taken to be faster than the step.", "known_errors": ["Against 15 barriers of small molecules on Ru, Rh, Ir and NiAl, derived from measurements (three are those of functionals that match molecular beams, one of them RPBE), the mean absolute error was 0.41 eV (46% of the mean size) in rev-vdW-DF2, 0.50 (55%) in r²SCAN+rVV10, 0.35 (39%) in optB88-vdW and 0.16 (18%) in RPBE. On average rev-vdW-DF2 put the 7 from the gas 0.56 eV (77%) too low, the 5 splittings on the surface 0.29 eV (31%) too low and the 3 recombinations 0.28 eV (22%) too high. In rev-vdW-DF2, 29 differences between them of over 0.2 eV (0.87 on average) were 58% off, and 86% had the right sign. So rev-vdW-DF2 missed our pass mark (0.2 eV and 25%, with differences under 50% off and 85% right in sign). RPBE met it. Trends between faces are barely tested. No measured case had a halogen, a precursor or a large ligand, or was on Mo or a silicide.", "That check is of clean faces. Among spectators only two values were checked, water's binding among O on Ru and CO's barrier to burning among O on Rh (with 0.44 of a layer, against the measured 0.5), and the mean absolute error was 0.18 eV (20% of the mean size) in rev-vdW-DF2, 0.33 (37%) in r²SCAN+rVV10, 0.18 (21%) in optB88-vdW and 0.27 (30%) in RPBE. These are too few for a pass.", "A lower arrangement may exist. A fragment that is no step's reactant has seldom had such a start.", "Of 161 random states and tops on covered faces, a search twice as long from another seed found one lower by over 0.1 eV for 29 (18%), by 1.12 eV at most, and only a higher one for 25. It found one for 1 of the 2 that had none.", "In 14 random cases with no spin in the narrower cells, VASP's r²SCAN+rVV10 gave the saddles' heights over their two ends within 0.008 eV of this program's on average (1.0% of their mean size), and 0.04 eV at worst."], "outcome": "In DFT a rough band between a minimum of the reactants and one of the products showed no saddle above both, so the top is the highest minimum on it.", "top_above_the_free_molecule_eV": {"covered": {"rev-vdW-DF2": -3.55, "r²SCAN+rVV10": -3.9, "optB88-vdW": -3.62, "RPBE": -2.8, "range": "1.10 eV, 32% of their mean size (0.35 eV without RPBE)", "signs": "agree"}}, "top_above_the_products_eV": {"covered": {"rev-vdW-DF2": 2.96, "r²SCAN+rVV10": 3.11, "optB88-vdW": 2.83, "RPBE": 3.06, "range": "0.28 eV, 9% of their mean size (0.28 eV without RPBE)"}}, "entrance": "PET-MAD pressed the molecule through the layer onto the slab and lifted it off in several ways, and DFT relaxed only the highest point of the lowest one or two, with the height of its centre held and springs that keep its bonds from stretching far, which can raise it. A point whose layer then moved by over 0.8 Å is passed over, so the easiest way in may be lower. It lay 6.6 Å from the slab, and at -0.07 eV against the free molecule in rev-vdW-DF2. So no clear barrier over the gas was seen, but the potential may hide one further in. The layer moved by up to 0.5 Å in that relaxation, so a point further in may lie higher.", "rates": {"about": "By transition-state theory, at kT/h over the highest in free energy of the top and the two sides, with no tunnelling, diffusion or count of equivalent paths. Where two fragments meet, a constant is per site, and is to be multiplied by both coverages. The adsorbate's atoms vibrate harmonically on a rigid slab, with imaginary modes and those under 50 cm⁻¹ raised to that, which understates the entropy of what is loosely bound. They leave out the layer's own vibrations and the entropy of its arrangements. The reactants apart have no energy here, so no rise to them is counted.", "°C": [200, 300, 400], "backward": {"rev-vdW-DF2_zero_point_change_to_the_top_eV": -0.03, "rev-vdW-DF2_prefactor_over_the_top_at_300_°C_per_s": "2.6e+14", "log10_rate_constant_per_s": {"rev-vdW-DF2": [-17.0, -11.4, -7.4], "r²SCAN+rVV10": [-18.5, -12.7, -8.5], "optB88-vdW": [-15.5, -10.2, -6.4], "RPBE": [-18.0, -12.2, -8.2], "range": [3.0, 2.5, 2.1], "range_without_RPBE": [3.0, 2.5, 2.1]}}}, "in_rev-vdW-DF2": {"apart": {"O*": "O to 2 Ir", "O2*": "O to 1 Ir (×2)"}, "along_the_path": {"before": {"eV_against_the_top_on_the_structures_mesh": 0.0, "parting_O1–O2_Å": 1.43, "bonded": "O to 1 Ir (×2)"}, "top": {"eV_against_the_top_on_the_structures_mesh": 0.0, "parting_O1–O2_Å": 1.43, "bonded": "O to 1 Ir (×2)"}, "after": {"eV_against_the_top_on_the_structures_mesh": -0.56, "parting_O1–O2_Å": 2.47, "bonded": "O to 1 Ir (×2)"}}, "at_the_top": {"bonds_to_the_slab_Å": {"O1–Ir(s)": [1.91], "O3–Ir(s)": [1.92]}, "own_bonds_Å": {"O1–O2": 1.43, "O2–O3": 1.41}, "bader_charge_e": -0.68, "bader_charges_e": {"O1": -0.37, "O2": 0.05, "O3": -0.36}, "work_function_eV": {"the_layer_alone": 5.92, "with_it": 6.01}, "wavenumbers_cm-1": "209i 52 107 164 179 420 508 553 766", "to_the_nearest_spectators_Å": ["O1–F(l) 2.93", "O1–O(l) 3.20", "O1–F(l) 4.40"], "structure_Å": "O1 0.00 0.00 1.84; O2 0.18 -1.20 2.60; O3 0.41 -2.38 1.86; Ir(s) -0.38 0.10 -0.03; Ir(s) 0.17 -2.62 -0.03; F(l) -2.73 -0.25 2.88; O(l) -1.15 2.98 1.99; F(l) 3.51 1.81 3.79"}}, "notes": ["In rev-vdW-DF2 the minimum just before the top lies 3.31 eV below the lowest state that the reactant's own search found, so no energy or rate is taken from that state.", "On the clean face's lowest proposed path DFT found no saddle, as it only falls towards the products, so there is no top to compare.", "Some of the clean face's values are from a cell of another width."], "doubts": ["Some of these results are doubtful; see the notes after them."], "notes_on_the_results": {"doubts": ["The top has an imaginary mode, of 209i cm⁻¹, so a lower structure may lie near."]}, "run_times": ["a search for a fragment's layers with the learned potential PET-MAD (218 atoms): 7,757 s on 16 vCPUs (AMD EPYC).", "anneals by molecular dynamics, and relaxations with a learned potential, and not DFT (162 atoms): 133 s on one shared H100.", "relaxations with a learned potential, and not DFT (162 atoms): 2 s on one shared H100.", "rev-vdW-DF2 relaxation of a slab in our DFT code, 4 runs (162 atoms): 438 to 728 s each on 16 vCPUs (AMD EPYC).", "rev-vdW-DF2 single point on a slab in our DFT code, with a search for lower electronic states, 4 runs (162 to 165 atoms): 148 to 1,115 s each on 16 vCPUs (AMD EPYC, Intel Xeon).", "a search for a fragment's poses with the learned potential PET-MAD (123 atoms): 1,400 s on 16 vCPUs (Intel Xeon).", "a search for a step's saddles with the learned potential PET-MAD, 2 runs (123 to 165 atoms): 1,265 to 2,873 s each on 16 vCPUs (AMD EPYC).", "a search for a fragment's poses among spectators with the learned potential PET-MAD (165 atoms): 1,993 s on 16 vCPUs (AMD EPYC).", "rev-vdW-DF2 search for a saddle and its ends in our DFT code, with the learned potential PET-MAD choosing the steps (165 atoms): 17,392 s on 16 vCPUs (Intel Xeon).", "r²SCAN+rVV10 single point on a slab in our DFT code, with a search for lower electronic states, 2 runs (162 to 165 atoms): 319 to 611 s each on 16 vCPUs (AMD EPYC, Intel Xeon).", "optB88-vdW single point on a slab in our DFT code, with a search for lower electronic states, 2 runs (162 to 165 atoms): 113 to 362 s each on 16 vCPUs (AMD EPYC, Intel Xeon).", "RPBE single point on a slab in our DFT code, with a search for lower electronic states, 2 runs (162 to 165 atoms): 130 to 137 s each on 16 vCPUs (AMD EPYC, Intel Xeon).", "rev-vdW-DF2 force constants of an adsorbate by finite differences in our DFT code (165 atoms): 2,063 s on 16 vCPUs (Intel Xeon)."]}